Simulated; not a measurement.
{"formula": "Ag2Nb4O11", "space_group": "Cc", "property": "refractive index and optical absorption", "method": {"name": "r²SCAN by independent particles, moved to HSE06's gap, without excitons, local fields, phonons or spin–orbit coupling", "program": "dft", "known_error": "In our tests on 54 crystals with direct gaps over 1.2 eV, it missed the refractive index measured below the gap by 3% on average, while Abbe numbers were about a quarter too high, and absorption near the edge was often only half the measured."}, "notes": ["The onsets share the error of HSE06's gap. In our tests on 25 oxides of early transition metals to which it gave 2 to 4 eV, HSE06 missed the measured gap, mostly an edge of absorption, by 0.4 eV on average, and was usually too wide.", "Coordinates of k are in the reciprocal axes of the conventional cell.", "The remaining notes are on the crystal's structure and ground state.", "r²SCAN puts Cu's and Ag's filled d levels too high, so such a compound's gap is typically 0.8 to 1.5 eV too narrow, and can close."], "values": {"refractive_index_at_long_wavelengths": 2.34, "electronic_permittivity": 5.47, "refractive_index_at_589_nm": 2.43, "refractive_index_at_589_nm_by_polarisation": {"at 6° from a": 2.36, "along b": 2.43, "nearly perpendicular to the ab plane": 2.51}, "birefringence_at_long_wavelengths": 0.114, "birefringence_at_589_nm": 0.145, "abbe_number": 19, "onset_of_direct_absorption_at_1_per_μm_eV": 3.79, "onset_above_band_gap_eV": 0.15, "onset_of_direct_absorption_at_10_per_μm_eV": 3.97, "direct_absorption_at_589_nm_per_μm": 0, "efficiency_of_an_ideal_solar_cell_0.5_μm_thick_by_direct_absorption_percent": 0.4}, "structure": {"cell": {"a": 11.048, "b": 6.106, "c": 12.822, "beta": 105.65}, "sites": [["Ag", "4a", 0, 0.2367, 0], ["Ag", "4a", 0.1588, 0.261, 0.4807], ["Nb", "4a", 0.0746, 0.3765, 0.7466], ["Nb", "4a", 0.2464, 0.0732, 0.2343], ["Nb", "4a", 0.3349, 0.2384, 0.9938], ["Nb", "4a", 0.3915, 0.4244, 0.7357], ["O", "4a", -0.0094, 0.3656, 0.5728], ["O", "4a", 0.0692, 0.019, 0.7362], ["O", "4a", 0.1474, 0.3645, 0.8943], ["O", "4a", 0.1831, 0.3617, 0.231], ["O", "4a", 0.2315, 0.087, 0.0744], ["O", "4a", 0.2259, 0.2558, 0.7044], ["O", "4a", 0.3022, 0.0071, 0.3871], ["O", "4a", 0.3385, 0.4896, 0.5774], ["O", "4a", 0.4087, 0.2452, 0.2587], ["O", "4a", 0.3999, 0.4142, 0.8885], ["O", "4a", 0.4534, 0.1353, 0.7358]], "relaxed_in": "r²SCAN", "starting_structure": "a measured one from the Crystallography Open Database"}, "ground_state": {"method": "r²SCAN", "program": "dft", "energy_above_hull_meV_per_atom": 4, "magnetic_order": "none"}, "notes_on_the_results": {"notes": ["Every transition is moved up by 1.11 eV, which makes the least direct gap 3.66 eV, as in HSE06. The band gap in HSE06 is 3.63 eV, and without phonons nothing is absorbed between the two.", "The transition across r²SCAN's least direct gap, at a point near k = (0.8, 0, −0.15), is forbidden or nearly so: its Kane energy 2|p|²/m is under 0.01 eV. The first transition at that point whose mean Kane energy is 1 eV or more lies 2.05 eV higher.", "Some polarisation reaches 1 per μm at 3.77 eV, and at 3.90 eV all of them do, a spread of 0.13 eV. The first polarisation lies at 29° from c and the last along b, 90° apart.", "Up to 11 eV, the mean ε₂, smoothed, has a peak of 8.1 at 6.0 eV."]}, "run_times": {"this_property": ["HSE06 single point with band energies (34 atoms, 24 k-points, bands at 6 k-points): 1.7 min on 16 vCPUs (AMD EPYC).", "r²SCAN single point with independent-particle optics, 2 runs (34 atoms, 50 k-points): 42 s (1 k-point for the optics, 91 empty bands) and 14 min (134 empty bands) on 16 vCPUs (AMD EPYC).", "Together these used 4.4 vCPU-hours."]}}